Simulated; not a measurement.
{"formula": "Hf2ZrAl2", "space_group": "P4/mbm", "property": "optical response and colour of a metal", "method": {"name": "r²SCAN", "program": "dft", "known_error": "In our tests on 21 metals, its reflectance near 633 nm missed the measured one by 4 percentage points in the median, but by 19 to 28 in copper, TiN and AuAl₂, and in an earlier test by 38 in VN."}, "notes": ["The spectrum is that of independent particles, without local fields or spin–orbit coupling. The free electrons' damping isn't calculated, but taken as 0.1 eV. The transitions between bands are smeared by 0.1 eV, and their lifetimes, which would smooth peaks and dips, are left out.", "A reflectance is a flat surface's at normal incidence, and the colour is that of its mirror reflection in daylight. They and ε are means over polarisations. The film is free-standing and has that mean ε, and the sunlight is AM1.5G. The sphere is far smaller than the wavelength, and a value for a range is a mean over photon energy.", "The lowest plasmon is taken as the first energy at which ε₁ rises through zero with an ε₂ under 2, or under 5 if that zero is sharp. The strongest peak of energy loss can lie far higher. Over 8 eV ε₁ often grazes zero, so the plasmon can be many eV wide, and another zero could have counted. Its energy hasn't been tested against measurement."], "structure": {"cell": {"a": 7.652, "c": 3.397}, "sites": [["Hf", "4g", 0.1773, 0.6773, 0], ["Zr", "2b", 0, 0, 0.5], ["Al", "4h", 0.3801, 0.8801, 0.5]], "relaxed_in": "r²SCAN", "starting_structure": "a calculated one from the Alexandria database"}, "values": {"unscreened_plasma_energy_of_free_electrons_eV": 4.46, "least_unscreened_plasma_energy_over_polarisations_eV": 3.02, "polarisation_of_plasmon_and_onset": "along c", "lowest_plasmon_eV": 16.83, "interband_onset_eV": null, "reflectance_percent": {"450 nm": 42, "550 nm": 42, "633 nm": 46, "650 nm": 46}, "permittivity_at_633_nm": {"ε1": 2.3, "ε2": 13}, "interband_ε2": {"0.5 eV": 59, "0.75 eV": 31, "1 eV": 21, "1.25 eV": 16, "1.5 eV": 13, "2 eV": 12, "3 eV": 12, "5 eV": 9.6}, "colour_CIELAB": {"L*": 71, "a*": 2, "b*": 1, "C*": 3}, "sunlight_absorbed_by_an_opaque_piece_percent": 46, "daylight_through_a_10_nm_film_percent": 35, "width_of_hyperbolic_range_eV": 0.0, "absorption_of_a_small_sphere_in_water_um2_per_um3": {"400 to 700 nm": 17, "700 to 1350 nm": 7.6}, "mean_interband_ε2_from_800_to_2500_nm": 24}, "ground_state": {"method": "r²SCAN", "program": "dft", "energy_above_hull_meV_per_atom": 67, "magnetic_order": "none"}, "notes_on_the_results": {"notes": ["The free electrons' plasma energy is 4.46 eV (3.0 across c and 6.4 along c). The plasmon is given for light polarised along c, where the crystal conducts best. That polarisation's ε₁ first rises through zero at 2.53 eV, but with an ε₂ of 11 that is too damped to count as a plasmon. The lowest zero that is sharp, or has little loss, is the plasmon at 16.83 eV.", "For light polarised along c, the ε₂ of the transitions between bands is already over 1 at 0.3 eV, the lowest energy that is looked at, so no onset is given. A clear window, in which it stays under 1 just above the plasmon, is looked for only where the plasmon lies under 5 eV.", "At 633 nm, by axis, ε is 5.4 + 14i across c and −4.0 + 10i along c. Depending on the polarisation, it reflects 43% across c and 52% along c, a contrast of 10 points by the unrounded values.", "The absorption of a small sphere of it in water has no strong, clear peak between 0.5 and 5 eV, but rises to 49 μm² per μm³ by 5 eV. The sphere's plasmon needs ε₁ near −3.5 and a small ε₂.", "From 4.93 eV to 6.92 eV, ε₁ is negative for one polarisation and positive for another, and that is the widest of several such stretches. But to count as hyperbolic it has to be larger in size than ε₂ in both, and no such range is 0.05 eV wide. Within that stretch it comes nearest at 5.90 eV, where ε is −3.2 + 9.1i across c and 2.8 + 7.9i along c."]}, "run_times": {"this_property": ["r²SCAN single point with independent-particle optics (10 atoms, 288 k-points, 144-point k-mesh for the optics, 162 bands, k·p interpolation between the k-points): 96 s on 4 vCPUs (AMD EPYC)."]}}